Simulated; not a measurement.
{"material": "amorphous Mg₀.₆Be₀.₄O₁ on GaN", "family": "amorphous insulators on GaN and silicon carbide", "design": {"channel": "GaN", "host": "Mg", "guest": "Be", "share": 0.4, "nitrogen": 0}, "what": "one periodic stack of amorphous Mg₀.₆Be₀.₄O₁ and GaN(0001), with two interfaces", "formula": "Be29Ga120Mg44H18N120O82", "method": "Quenched from the melt with the learned potential PET-MAD, and partly relaxed in r²SCAN with the channel's inner planes held. The barriers use this stack's line-up, HSE06 edges for the channel, and dielectric-dependent PBE0 edges for the vibrating glass. The channel is two mirrored halves, whose backs are capped with hydrogen and face each other across a gap.", "check_against_measurements": {"summary": "Barriers for holes were compared with 18 photoemission values from three groups, mostly of simple oxides on GaN. A change of insulator within one group's values was 0.63 eV off, against 1.03 eV for predicting no change, but among the metal oxides alone it was hardly better than predicting no change. Barriers for electrons failed the same check (1.6 eV off, no better than no change), and oxynitrides, the interface's own dipole and the other properties are unchecked.", "properties": {"barrier for holes": {"bar": "missed, with an error in a change of 0.63 eV, where 0.5 was allowed and predicting no change gives 1.03", "least_change_taken_as_resolved": "0.65 eV"}}, "failed": {"barrier for electrons": "an error in a change of 1.63 eV, against a bar of 0.50 and 1.60 for predicting no change"}}, "known_limit": "Against 12 measured cases on GaN and SiC, ten of this method's conduction edges were within about 0.8 eV, as often high as low. MgO's was about 3 eV too low, and that of an oxide of Al and Ti 1.5 eV too high. So a change in the barrier for electrons between insulators was no better than predicting none.", "caveats": ["By our own rule, a cell is partly crystallised if its cations' strongest Bragg peak is over half a perfect crystal's. Glassy ones have 0.15 to 0.4 of it, and some lie between.", "The hybrid's gaps of these glasses can miss those of real films by about 2 eV either way. Silica's is 9.9 eV against a measured 8.9 (Afanas'ev and Stesmans, 2000), and MgO's barriers on GaN are 2.3 eV for holes and 0.1 for electrons, against a measured 1.2 and 2.8 (Supardan and colleagues, 2019)."], "why_null": "On GaN, this method put the conduction edge about 3 eV too low for MgO, and 1.5 eV too high for an oxide of Al and Ti, so it gives no barrier for electrons for insulators like those.", "against_photoemission": "This very pair wasn't compared. In the check's MgO on GaN, the insulator's conduction edge over the channel's valence edge is 2.91 eV below one group's measured value, and the barrier for holes is 1.12 eV above one group's measured value. This design may miss by another amount.", "quench_ps": 14.1, "partly_crystallised": false, "strongest_bragg_peak_of_the_cations": 0.202, "barriers_ev": {"electrons": null, "holes": 1.703}, "r2scan_gap_at_one_k_point_ev": 1.83, "largest_force_left_ev_angstrom": 0.113, "structure_from_learned_potential": {"lattice_angstrom": [[9.567, 5.524, 0.0], [-9.567, 5.524, 0.0], [0.0, 0.0, 45.863]], "sites_fractional": [["Ga", 0.9984, 0.5052, 0.6108], ["Ga", 0.1672, 0.8367, 0.6118], ["Ga", 0.0017, 0.0031, 0.61], ["Ga", 0.1763, 0.3455, 0.6123], ["Ga", 0.3346, 0.6711, 0.6136], ["Ga", 0.3348, 0.1685, 0.6115], ["Ga", 0.5038, 0.5087, 0.6103], ["Ga", 0.672, 0.8406, 0.6113], ["Ga", 0.5006, 0.0036, 0.611], ["Ga", 0.6692, 0.3393, 0.6092], ["Ga", 0.8323, 0.6706, 0.6097], ["Ga", 0.8427, 0.1689, 0.6098], ["N", 0.1688, 0.6702, 0.5983], ["N", 0.3338, 0.0033, 0.597], ["N", 0.1693, 0.1733, 0.5983], ["N", 0.3383, 0.5084, 0.5971], ["N", 0.5019, 0.8361, 0.5988], ["N", 0.5006, 0.338, 0.5979], ["N", 0.6685, 0.6725, 0.5967], ["N", 0.8366, 0.002, 0.5957], ["N", 0.6728, 0.1724, 0.5979], ["N", 0.8335, 0.5053, 0.5961], ["N", 0.9999, 0.8354, 0.5973], ["N", 0.0069, 0.3407, 0.5982], ["Ga", 0.1677, 0.6674, 0.5555], ["Ga", 0.3331, 0.0002, 0.5549], ["Ga", 0.1671, 0.168, 0.5553], ["Ga", 0.3335, 0.5012, 0.555], ["Ga", 0.4999, 0.8329, 0.5556], ["Ga", 0.4995, 0.3337, 0.5549], ["Ga", 0.6669, 0.6675, 0.5545], ["Ga", 0.8335, 0.9997, 0.5541], ["Ga", 0.6673, 0.1669, 0.555], ["Ga", 0.8338, 0.5008, 0.5541], ["Ga", 0.0004, 0.8337, 0.5548], ["Ga", 0.0016, 0.3345, 0.5552], ["N", 0.0, 0.5, 0.5412], ["N", 0.1667, 0.8333, 0.5412], ["N", 0.0, 0.0, 0.5412], ["N", 0.1667, 0.3333, 0.5412], ["N", 0.3333, 0.6667, 0.5412], ["N", 0.3333, 0.1667, 0.5412], ["N", 0.5, 0.5, 0.5412], ["N", 0.6667, 0.8333, 0.5412], ["N", 0.5, 0.0, 0.5412], ["N", 0.6667, 0.3333, 0.5412], ["N", 0.8333, 0.6667, 0.5412], ["N", 0.8333, 0.1667, 0.5412], ["Ga", 0.0, 0.5, 0.4985], ["Ga", 0.1667, 0.8333, 0.4985], ["Ga", 0.0, 0.0, 0.4985], ["Ga", 0.1667, 0.3333, 0.4985], ["Ga", 0.3333, 0.6667, 0.4985], ["Ga", 0.3333, 0.1667, 0.4985], ["Ga", 0.5, 0.5, 0.4985], ["Ga", 0.6667, 0.8333, 0.4985], ["Ga", 0.5, 0.0, 0.4985], ["Ga", 0.6667, 0.3333, 0.4985], ["Ga", 0.8333, 0.6667, 0.4985], ["Ga", 0.8333, 0.1667, 0.4985], ["N", 0.1667, 0.6667, 0.4846], ["N", 0.3333, 1.0, 0.4846], ["N", 0.1667, 0.1667, 0.4846], ["N", 0.3333, 0.5, 0.4846], ["N", 0.5, 0.8333, 0.4846], ["N", 0.5, 0.3333, 0.4846], ["N", 0.6667, 0.6667, 0.4846], ["N", 0.8333, 1.0, 0.4846], ["N", 0.6667, 0.1667, 0.4846], ["N", 0.8333, 0.5, 0.4846], ["N", 0.0, 0.8333, 0.4846], ["N", 1.0, 0.3333, 0.4846], ["Ga", 0.1667, 0.6667, 0.4419], ["Ga", 0.3333, 1.0, 0.4419], ["Ga", 0.1667, 0.1667, 0.4419], ["Ga", 0.3333, 0.5, 0.4419], ["Ga", 0.5, 0.8333, 0.4419], ["Ga", 0.5, 0.3333, 0.4419], ["Ga", 0.6667, 0.6667, 0.4419], ["Ga", 0.8333, 1.0, 0.4419], ["Ga", 0.6667, 0.1667, 0.4419], ["Ga", 0.8333, 0.5, 0.4419], ["Ga", 0.0, 0.8333, 0.4419], ["Ga", 1.0, 0.3333, 0.4419], ["N", 0.0, 0.5, 0.4279], ["N", 0.1667, 0.8333, 0.4279], ["N", 0.0, 0.0, 0.4279], ["N", 0.1667, 0.3333, 0.4279], ["N", 0.3333, 0.6667, 0.4279], ["N", 0.3333, 0.1667, 0.4279], ["N", 0.5, 0.5, 0.4279], ["N", 0.6667, 0.8333, 0.4279], ["N", 0.5, 0.0, 0.4279], ["N", 0.6667, 0.3333, 0.4279], ["N", 0.8333, 0.6667, 0.4279], ["N", 0.8333, 0.1667, 0.4279], ["Ga", 0.0, 0.5, 0.3853], ["Ga", 0.1667, 0.8333, 0.3853], ["Ga", 0.0, 0.0, 0.3853], ["Ga", 0.1667, 0.3333, 0.3853], ["Ga", 0.3333, 0.6667, 0.3853], ["Ga", 0.3333, 0.1667, 0.3853], ["Ga", 0.5, 0.5, 0.3853], ["Ga", 0.6667, 0.8333, 0.3853], ["Ga", 0.5, 0.0, 0.3853], ["Ga", 0.6667, 0.3333, 0.3853], ["Ga", 0.8333, 0.6667, 0.3853], ["Ga", 0.8333, 0.1667, 0.3853], ["N", 0.1667, 0.6667, 0.3713], ["N", 0.3333, 1.0, 0.3713], ["N", 0.1667, 0.1667, 0.3713], ["N", 0.3333, 0.5, 0.3713], ["N", 0.5, 0.8333, 0.3713], ["N", 0.5, 0.3333, 0.3713], ["N", 0.6667, 0.6667, 0.3713], ["N", 0.8333, 1.0, 0.3713], ["N", 0.6667, 0.1667, 0.3713], ["N", 0.8333, 0.5, 0.3713], ["N", 0.0, 0.8333, 0.3713], ["N", 1.0, 0.3333, 0.3713], ["H", 0.3333, 1.0, 0.3491], ["H", 0.1667, 0.1667, 0.3491], ["H", 0.3333, 0.5, 0.3491], ["H", 0.5, 0.8333, 0.3491], ["H", 0.6667, 0.6667, 0.3491], ["H", 0.6667, 0.1667, 0.3491], ["H", 0.8333, 0.5, 0.3491], ["H", 0.0, 0.8333, 0.3491], ["H", 1.0, 0.3333, 0.3491], ["Ga", 0.9965, 0.4938, 0.9993], ["Ga", 0.17, 0.833, 0.9989], ["Ga", 0.0, 0.9969, 0.0029], ["Ga", 0.1644, 0.3273, 0.0002], ["Ga", 0.333, 0.6617, 0.9991], ["Ga", 0.3346, 0.1678, 0.0033], ["Ga", 0.4992, 0.4974, 0.9971], ["Ga", 0.6644, 0.8271, 0.9978], ["Ga", 0.5007, 0.0, 0.9977], ["Ga", 0.6624, 0.3308, 0.0008], ["Ga", 0.8342, 0.6659, 0.001], ["Ga", 0.8347, 0.1673, 0.0005], ["N", 0.165, 0.6629, 0.0124], ["N", 0.3353, 0.9965, 0.0139], ["N", 0.1659, 0.1646, 0.0157], ["N", 0.3335, 0.4969, 0.0131], ["N", 0.4989, 0.8319, 0.0122], ["N", 0.5004, 0.3365, 0.0152], ["N", 0.6655, 0.664, 0.0135], ["N", 0.8295, 0.9969, 0.0136], ["N", 0.6647, 0.1637, 0.0133], ["N", 0.8327, 0.4968, 0.0137], ["N", 0.0034, 0.8296, 0.0147], ["N", 0.9991, 0.3322, 0.0147], ["Ga", 0.1665, 0.666, 0.0558], ["Ga", 0.3338, 0.9988, 0.0565], ["Ga", 0.1667, 0.167, 0.0575], ["Ga", 0.334, 0.4995, 0.0559], ["Ga", 0.5002, 0.8334, 0.0556], ["Ga", 0.5006, 0.3352, 0.057], ["Ga", 0.6658, 0.6661, 0.056], ["Ga", 0.832, 0.9993, 0.0564], ["Ga", 0.6661, 0.1659, 0.0563], ["Ga", 0.8335, 0.4995, 0.0565], ["Ga", 0.0008, 0.8325, 0.0569], ["Ga", 0.0001, 0.3335, 0.0568], ["N", 0.0, 0.5, 0.0706], ["N", 0.1667, 0.8333, 0.0706], ["N", 0.0, 0.0, 0.0706], ["N", 0.1667, 0.3333, 0.0706], ["N", 0.3333, 0.6667, 0.0706], ["N", 0.3333, 0.1667, 0.0706], ["N", 0.5, 0.5, 0.0706], ["N", 0.6667, 0.8333, 0.0706], ["N", 0.5, 0.0, 0.0706], ["N", 0.6667, 0.3333, 0.0706], ["N", 0.8333, 0.6667, 0.0706], ["N", 0.8333, 0.1667, 0.0706], ["Ga", 0.0, 0.5, 0.1133], ["Ga", 0.1667, 0.8333, 0.1133], ["Ga", 0.0, 0.0, 0.1133], ["Ga", 0.1667, 0.3333, 0.1133], ["Ga", 0.3333, 0.6667, 0.1133], ["Ga", 0.3333, 0.1667, 0.1133], ["Ga", 0.5, 0.5, 0.1133], ["Ga", 0.6667, 0.8333, 0.1133], ["Ga", 0.5, 0.0, 0.1133], ["Ga", 0.6667, 0.3333, 0.1133], ["Ga", 0.8333, 0.6667, 0.1133], ["Ga", 0.8333, 0.1667, 0.1133], ["N", 0.1667, 0.6667, 0.1272], ["N", 0.3333, 1.0, 0.1272], ["N", 0.1667, 0.1667, 0.1272], ["N", 0.3333, 0.5, 0.1272], ["N", 0.5, 0.8333, 0.1272], ["N", 0.5, 0.3333, 0.1272], ["N", 0.6667, 0.6667, 0.1272], ["N", 0.8333, 1.0, 0.1272], ["N", 0.6667, 0.1667, 0.1272], ["N", 0.8333, 0.5, 0.1272], ["N", 0.0, 0.8333, 0.1272], ["N", 1.0, 0.3333, 0.1272], ["Ga", 0.1667, 0.6667, 0.1699], ["Ga", 0.3333, 1.0, 0.1699], ["Ga", 0.1667, 0.1667, 0.1699], ["Ga", 0.3333, 0.5, 0.1699], ["Ga", 0.5, 0.8333, 0.1699], ["Ga", 0.5, 0.3333, 0.1699], ["Ga", 0.6667, 0.6667, 0.1699], ["Ga", 0.8333, 1.0, 0.1699], ["Ga", 0.6667, 0.1667, 0.1699], ["Ga", 0.8333, 0.5, 0.1699], ["Ga", 0.0, 0.8333, 0.1699], ["Ga", 1.0, 0.3333, 0.1699], ["N", 0.0, 0.5, 0.1838], ["N", 0.1667, 0.8333, 0.1838], ["N", 0.0, 0.0, 0.1838], ["N", 0.1667, 0.3333, 0.1838], ["N", 0.3333, 0.6667, 0.1838], ["N", 0.3333, 0.1667, 0.1838], ["N", 0.5, 0.5, 0.1838], ["N", 0.6667, 0.8333, 0.1838], ["N", 0.5, 0.0, 0.1838], ["N", 0.6667, 0.3333, 0.1838], ["N", 0.8333, 0.6667, 0.1838], ["N", 0.8333, 0.1667, 0.1838], ["Ga", 0.0, 0.5, 0.2265], ["Ga", 0.1667, 0.8333, 0.2265], ["Ga", 0.0, 0.0, 0.2265], ["Ga", 0.1667, 0.3333, 0.2265], ["Ga", 0.3333, 0.6667, 0.2265], ["Ga", 0.3333, 0.1667, 0.2265], ["Ga", 0.5, 0.5, 0.2265], ["Ga", 0.6667, 0.8333, 0.2265], ["Ga", 0.5, 0.0, 0.2265], ["Ga", 0.6667, 0.3333, 0.2265], ["Ga", 0.8333, 0.6667, 0.2265], ["Ga", 0.8333, 0.1667, 0.2265], ["N", 0.1667, 0.6667, 0.2405], ["N", 0.3333, 1.0, 0.2405], ["N", 0.1667, 0.1667, 0.2405], ["N", 0.3333, 0.5, 0.2405], ["N", 0.5, 0.8333, 0.2405], ["N", 0.5, 0.3333, 0.2405], ["N", 0.6667, 0.6667, 0.2405], ["N", 0.8333, 1.0, 0.2405], ["N", 0.6667, 0.1667, 0.2405], ["N", 0.8333, 0.5, 0.2405], ["N", 0.0, 0.8333, 0.2405], ["N", 1.0, 0.3333, 0.2405], ["H", 0.3333, 1.0, 0.2627], ["H", 0.1667, 0.1667, 0.2627], ["H", 0.3333, 0.5, 0.2627], ["H", 0.5, 0.8333, 0.2627], ["H", 0.6667, 0.6667, 0.2627], ["H", 0.6667, 0.1667, 0.2627], ["H", 0.8333, 0.5, 0.2627], ["H", 0.0, 0.8333, 0.2627], ["H", 1.0, 0.3333, 0.2627], ["O", 0.7401, 0.9951, 0.7915], ["Mg", 0.3915, 0.9825, 0.7558], ["Mg", 0.1468, 0.7911, 0.7229], ["Mg", 0.4448, 0.2459, 0.7898], ["Be", 0.8755, 0.7613, 0.7831], ["Be", 0.4837, 0.2369, 0.949], ["Mg", 0.5659, 0.4376, 0.7385], ["O", 0.4404, 0.3674, 0.8762], ["Be", 0.5081, 0.5203, 0.8674], ["Mg", 0.0618, 0.0061, 0.8845], ["Mg", 0.6625, 0.28, 0.7238], ["O", 0.6668, 0.8213, 0.9573], ["O", 0.7449, 0.5083, 0.9039], ["O", 0.8097, 0.1003, 0.8652], ["O", 0.8642, 0.6293, 0.848], ["O", 0.5863, 0.0822, 0.7433], ["O", 0.0379, 0.8355, 0.7933], ["O", 0.7622, 0.5019, 0.724], ["O", 0.7694, 0.7636, 0.8095], ["Mg", 0.7002, 0.9993, 0.9403], ["O", 0.5094, 0.9932, 0.9551], ["O", 0.3376, 0.1782, 0.6522], ["Be", 0.7678, 0.1921, 0.8902], ["Be", 0.5289, 0.6279, 0.7147], ["O", 0.8465, 0.0149, 0.6965], ["Mg", 0.0299, 0.6266, 0.8328], ["Be", 0.3645, 0.5242, 0.6641], ["Mg", 0.3609, 0.7331, 0.6949], ["O", 0.154, 0.131, 0.9159], ["Be", 0.0682, 0.1714, 0.8334], ["Mg", 0.9921, 0.8303, 0.6688], ["O", 0.1735, 0.1764, 0.708], ["Mg", 0.5905, 0.3272, 0.8886], ["O", 0.1394, 0.315, 0.9612], ["O", 0.7163, 0.8416, 0.6506], ["O", 0.5126, 0.5041, 0.9567], ["O", 0.7344, 0.2945, 0.8664], ["O", 0.3821, 0.5438, 0.6991], ["O", 0.5182, 0.5331, 0.6515], ["Mg", 0.1049, 0.4933, 0.6737], ["O", 0.4871, 0.1857, 0.9179], ["Mg", 0.9908, 0.009, 0.7273], ["O", 0.9971, 0.0077, 0.6508], ["Mg", 0.9523, 0.8407, 0.8336], ["O", 0.1832, 0.8376, 0.9567], ["O", 0.3193, 0.9598, 0.7095], ["O", 0.7317, 0.1748, 0.6999], ["O", 0.8423, 0.6687, 0.9605], ["O", 0.5762, 0.6434, 0.8904], ["O", 0.9615, 0.5034, 0.6503], ["O", 0.8854, 0.3147, 0.9102], ["Be", 0.2455, 0.9127, 0.8445], ["O", 0.8474, 0.8551, 0.7575], ["Mg", 0.2086, 0.3669, 0.7182], ["Be", 0.3731, 0.4664, 0.8183], ["O", 0.0342, 0.1217, 0.7644], ["O", 0.8083, 0.5958, 0.7786], ["Mg", 0.6544, 0.7639, 0.7749], ["Be", 0.0652, 0.7808, 0.8904], ["O", 0.8383, 0.1795, 0.9597], ["O", 0.9962, 0.8321, 0.7108], ["O", 0.8692, 0.3846, 0.7585], ["Mg", 0.7004, 0.5593, 0.8181], ["O", 0.517, 0.0324, 0.7984], ["O", 0.1616, 0.8545, 0.6508], ["Mg", 0.1645, 0.4782, 0.9431], ["Be", 0.1283, 0.4668, 0.8263], ["O", 0.1613, 0.1827, 0.8588], ["O", 0.9867, 0.4799, 0.9571], ["Be", 0.5469, 0.097, 0.9277], ["O", 0.0547, 0.486, 0.856], ["O", 0.8367, 0.137, 0.6492], ["O", 0.2987, 0.5554, 0.8218], ["Be", 0.9185, 0.4148, 0.7906], ["Be", 0.1597, 0.8039, 0.792], ["O", 0.5659, 0.6083, 0.7455], ["O", 0.5163, 0.5618, 0.8337], ["O", 0.8013, 0.3129, 0.8121], ["Mg", 0.1508, 0.0457, 0.7882], ["O", 0.6376, 0.325, 0.9609], ["Mg", 0.791, 0.6898, 0.8842], ["Be", 0.6932, 0.3107, 0.8346], ["Be", 0.6767, 0.6828, 0.6627], ["Mg", 0.5201, 0.9493, 0.8743], ["Mg", 0.0114, 0.145, 0.9407], ["O", 0.3267, 0.6518, 0.958], ["O", 0.3044, 0.073, 0.8173], ["Mg", 0.8062, 0.6997, 0.7278], ["O", 0.4186, 0.7704, 0.899], ["O", 0.5616, 0.8769, 0.7047], ["Be", 0.5206, 0.7389, 0.8804], ["O", 0.9688, 0.8073, 0.9105], ["O", 0.3124, 0.1084, 0.7609], ["Mg", 0.682, 0.5052, 0.9439], ["Be", 0.853, 0.0056, 0.6609], ["Mg", 0.6863, 0.1929, 0.7785], ["O", 0.8587, 0.8905, 0.8666], ["O", 0.614, 0.3298, 0.7648], ["Mg", 0.1821, 0.0213, 0.9452], ["Mg", 0.4581, 0.6138, 0.932], ["O", 0.0607, 0.2996, 0.8208], ["Mg", 0.1653, 0.1809, 0.6665], ["Be", 0.8246, 0.5061, 0.6562], ["O", 0.2139, 0.3728, 0.6527], ["O", 0.8515, 0.9982, 0.9166], ["Mg", 0.2668, 0.6387, 0.7825], ["O", 0.4959, 0.2959, 0.7074], ["Be", 0.4693, 0.6945, 0.8254], ["Mg", 0.3344, 0.998, 0.6681], ["Be", 0.62, 0.0302, 0.7161], ["Mg", 0.5077, 0.3507, 0.6678], ["Mg", 0.3517, 0.2343, 0.8433], ["Mg", 0.344, 0.8175, 0.9397], ["O", 0.3233, 0.6424, 0.6537], ["O", 0.5714, 0.3308, 0.8265], ["O", 0.2639, 0.4812, 0.907], ["O", 0.0069, 0.9903, 0.9635], ["Mg", 0.2563, 0.3045, 0.8959], ["O", 0.1168, 0.8811, 0.8638], ["Mg", 0.897, 0.476, 0.8875], ["Be", 0.8781, 0.1836, 0.6968], ["O", 0.0175, 0.3277, 0.7016], ["Be", 0.9005, 0.0194, 0.7835], ["O", 0.49, 0.7672, 0.7932], ["O", 0.195, 0.4577, 0.7546], ["Mg", 0.9024, 0.2812, 0.8447], ["O", 0.4043, 0.9982, 0.8548], ["Be", 0.424, 0.0378, 0.8226], ["O", 0.5038, 0.0266, 0.6501], ["Mg", 0.7641, 0.9241, 0.8325], ["O", 0.9818, 0.0317, 0.8157], ["Be", 0.6921, 0.8694, 0.6949], ["O", 0.157, 0.6294, 0.7064], ["O", 0.636, 0.0688, 0.9062], ["O", 0.3457, 0.1646, 0.9641], ["O", 0.2294, 0.7893, 0.7635], ["Be", 0.5773, 0.9317, 0.7952], ["O", 0.0888, 0.661, 0.9013], ["O", 0.6831, 0.3594, 0.6509], ["Be", 0.7796, 0.4711, 0.7585], ["Mg", 0.215, 0.599, 0.8842], ["O", 0.5549, 0.8148, 0.85], ["O", 0.3233, 0.3282, 0.8028], ["Mg", 0.0401, 0.4658, 0.7343], ["Mg", 0.6856, 0.1765, 0.6602], ["O", 0.0638, 0.5251, 0.8002], ["Be", 0.8333, 0.9978, 0.8843], ["Mg", 0.3182, 0.1365, 0.7201], ["Mg", 0.8518, 0.8428, 0.942], ["O", 0.8143, 0.6495, 0.6519], ["Mg", 0.0042, 0.6749, 0.9404], ["Be", 0.8852, 0.3225, 0.9435], ["O", 0.6729, 0.7132, 0.6965], ["Mg", 0.148, 0.3078, 0.7823], ["O", 0.2119, 0.7884, 0.8224]]}, "structure_after_r2scan": {"lattice_angstrom": [[9.567, 5.524, 0.0], [-9.567, 5.524, 0.0], [0.0, 0.0, 45.863]], "sites_fractional": [["Ga", 0.9981, 0.5037, 0.6112], ["Ga", 0.1675, 0.8353, 0.6119], ["Ga", 0.0009, 0.0017, 0.6104], ["Ga", 0.1752, 0.3433, 0.6127], ["Ga", 0.3337, 0.669, 0.6139], ["Ga", 0.3332, 0.1665, 0.6119], ["Ga", 0.5024, 0.5065, 0.6106], ["Ga", 0.671, 0.8386, 0.6118], ["Ga", 0.5, 0.0024, 0.6114], ["Ga", 0.6679, 0.3371, 0.6095], ["Ga", 0.8315, 0.6688, 0.6101], ["Ga", 0.8418, 0.167, 0.6102], ["N", 0.1682, 0.6684, 0.5984], ["N", 0.3337, 0.0023, 0.597], ["N", 0.1684, 0.1716, 0.5984], ["N", 0.3374, 0.5065, 0.5973], ["N", 0.5013, 0.8348, 0.599], ["N", 0.4997, 0.3361, 0.5981], ["N", 0.6677, 0.6707, 0.5969], ["N", 0.8357, 0.0002, 0.5959], ["N", 0.6724, 0.1711, 0.598], ["N", 0.8329, 0.5038, 0.5964], ["N", 0.9993, 0.8339, 0.5975], ["N", 0.006, 0.3391, 0.5985], ["Ga", 0.1676, 0.6672, 0.5557], ["Ga", 0.3332, 0.0003, 0.555], ["Ga", 0.1671, 0.1678, 0.5555], ["Ga", 0.3335, 0.5011, 0.5551], ["Ga", 0.4998, 0.8329, 0.5558], ["Ga", 0.4994, 0.3335, 0.5551], ["Ga", 0.6668, 0.6674, 0.5547], ["Ga", 0.8333, 0.9995, 0.5543], ["Ga", 0.6673, 0.1668, 0.5552], ["Ga", 0.8337, 0.5007, 0.5543], ["Ga", 0.0001, 0.8334, 0.555], ["Ga", 0.0014, 0.3343, 0.5554], ["N", 0.0, 0.5, 0.5412], ["N", 0.1667, 0.8333, 0.5412], ["N", 0.0, 0.0, 0.5412], ["N", 0.1667, 0.3333, 0.5412], ["N", 0.3333, 0.6667, 0.5412], ["N", 0.3333, 0.1667, 0.5412], ["N", 0.5, 0.5, 0.5412], ["N", 0.6667, 0.8333, 0.5412], ["N", 0.5, 0.0, 0.5412], ["N", 0.6667, 0.3333, 0.5412], ["N", 0.8333, 0.6667, 0.5412], ["N", 0.8333, 0.1667, 0.5412], ["Ga", 0.0, 0.5, 0.4985], ["Ga", 0.1667, 0.8333, 0.4985], ["Ga", 0.0, 0.0, 0.4985], ["Ga", 0.1667, 0.3333, 0.4985], ["Ga", 0.3333, 0.6667, 0.4985], ["Ga", 0.3333, 0.1667, 0.4985], ["Ga", 0.5, 0.5, 0.4985], ["Ga", 0.6667, 0.8333, 0.4985], ["Ga", 0.5, 0.0, 0.4985], ["Ga", 0.6667, 0.3333, 0.4985], ["Ga", 0.8333, 0.6667, 0.4985], ["Ga", 0.8333, 0.1667, 0.4985], ["N", 0.1667, 0.6667, 0.4846], ["N", 0.3333, 1.0, 0.4846], ["N", 0.1667, 0.1667, 0.4846], ["N", 0.3333, 0.5, 0.4846], ["N", 0.5, 0.8333, 0.4846], ["N", 0.5, 0.3333, 0.4846], ["N", 0.6667, 0.6667, 0.4846], ["N", 0.8333, 1.0, 0.4846], ["N", 0.6667, 0.1667, 0.4846], ["N", 0.8333, 0.5, 0.4846], ["N", 0.0, 0.8333, 0.4846], ["N", 1.0, 0.3333, 0.4846], ["Ga", 0.1667, 0.6667, 0.4419], ["Ga", 0.3333, 1.0, 0.4419], ["Ga", 0.1667, 0.1667, 0.4419], ["Ga", 0.3333, 0.5, 0.4419], ["Ga", 0.5, 0.8333, 0.4419], ["Ga", 0.5, 0.3333, 0.4419], ["Ga", 0.6667, 0.6667, 0.4419], ["Ga", 0.8333, 1.0, 0.4419], ["Ga", 0.6667, 0.1667, 0.4419], ["Ga", 0.8333, 0.5, 0.4419], ["Ga", 0.0, 0.8333, 0.4419], ["Ga", 1.0, 0.3333, 0.4419], ["N", 0.0, 0.5, 0.4279], ["N", 0.1667, 0.8333, 0.4279], ["N", 0.0, 0.0, 0.4279], ["N", 0.1667, 0.3333, 0.4279], ["N", 0.3333, 0.6667, 0.4279], ["N", 0.3333, 0.1667, 0.4279], ["N", 0.5, 0.5, 0.4279], ["N", 0.6667, 0.8333, 0.4279], ["N", 0.5, 0.0, 0.4279], ["N", 0.6667, 0.3333, 0.4279], ["N", 0.8333, 0.6667, 0.4279], ["N", 0.8333, 0.1667, 0.4279], ["Ga", 0.0, 0.5, 0.3853], ["Ga", 0.1667, 0.8333, 0.3853], ["Ga", 0.0, 0.0, 0.3853], ["Ga", 0.1667, 0.3333, 0.3853], ["Ga", 0.3333, 0.6667, 0.3853], ["Ga", 0.3333, 0.1667, 0.3853], ["Ga", 0.5, 0.5, 0.3853], ["Ga", 0.6667, 0.8333, 0.3853], ["Ga", 0.5, 0.0, 0.3853], ["Ga", 0.6667, 0.3333, 0.3853], ["Ga", 0.8333, 0.6667, 0.3853], ["Ga", 0.8333, 0.1667, 0.3853], ["N", 0.1667, 0.6667, 0.3713], ["N", 0.3333, 1.0, 0.3713], ["N", 0.1667, 0.1667, 0.3713], ["N", 0.3333, 0.5, 0.3713], ["N", 0.5, 0.8333, 0.3713], ["N", 0.5, 0.3333, 0.3713], ["N", 0.6667, 0.6667, 0.3713], ["N", 0.8333, 1.0, 0.3713], ["N", 0.6667, 0.1667, 0.3713], ["N", 0.8333, 0.5, 0.3713], ["N", 0.0, 0.8333, 0.3713], ["N", 1.0, 0.3333, 0.3713], ["H", 0.3333, 1.0, 0.3491], ["H", 0.1667, 0.1667, 0.3491], ["H", 0.3333, 0.5, 0.3491], ["H", 0.5, 0.8333, 0.3491], ["H", 0.6667, 0.6667, 0.3491], ["H", 0.6667, 0.1667, 0.3491], ["H", 0.8333, 0.5, 0.3491], ["H", 0.0, 0.8333, 0.3491], ["H", 1.0, 0.3333, 0.3491], ["Ga", 0.9947, 0.4927, 0.9997], ["Ga", 0.1687, 0.832, 0.9992], ["Ga", 0.9993, 0.9964, 0.0032], ["Ga", 0.1632, 0.3269, 0.0003], ["Ga", 0.3317, 0.6609, 0.9992], ["Ga", 0.3338, 0.1673, 0.0037], ["Ga", 0.4981, 0.4973, 0.9976], ["Ga", 0.664, 0.8272, 0.9985], ["Ga", 0.4994, 0.9992, 0.998], ["Ga", 0.6612, 0.3299, 0.0012], ["Ga", 0.833, 0.6651, 0.0015], ["Ga", 0.8336, 0.1667, 0.0008], ["N", 0.1638, 0.662, 0.0126], ["N", 0.3342, 0.9957, 0.0141], ["N", 0.1652, 0.1644, 0.0158], ["N", 0.3323, 0.4963, 0.0133], ["N", 0.4977, 0.8311, 0.0124], ["N", 0.4995, 0.3361, 0.0155], ["N", 0.6646, 0.6636, 0.0139], ["N", 0.8294, 0.9969, 0.0141], ["N", 0.6635, 0.163, 0.0136], ["N", 0.8314, 0.496, 0.014], ["N", 0.0025, 0.829, 0.0149], ["N", 0.9982, 0.3317, 0.015], ["Ga", 0.1663, 0.666, 0.0558], ["Ga", 0.3337, 0.9986, 0.0565], ["Ga", 0.1666, 0.1672, 0.0575], ["Ga", 0.3339, 0.4995, 0.0559], ["Ga", 0.4999, 0.8334, 0.0556], ["Ga", 0.5005, 0.3352, 0.0571], ["Ga", 0.6657, 0.6661, 0.0562], ["Ga", 0.832, 0.9993, 0.0565], ["Ga", 0.6657, 0.1657, 0.0563], ["Ga", 0.8334, 0.4994, 0.0565], ["Ga", 0.0008, 0.8324, 0.057], ["Ga", 1.0, 0.3334, 0.0568], ["N", 0.0, 0.5, 0.0706], ["N", 0.1667, 0.8333, 0.0706], ["N", 0.0, 0.0, 0.0706], ["N", 0.1667, 0.3333, 0.0706], ["N", 0.3333, 0.6667, 0.0706], ["N", 0.3333, 0.1667, 0.0706], ["N", 0.5, 0.5, 0.0706], ["N", 0.6667, 0.8333, 0.0706], ["N", 0.5, 0.0, 0.0706], ["N", 0.6667, 0.3333, 0.0706], ["N", 0.8333, 0.6667, 0.0706], ["N", 0.8333, 0.1667, 0.0706], ["Ga", 0.0, 0.5, 0.1133], ["Ga", 0.1667, 0.8333, 0.1133], ["Ga", 0.0, 0.0, 0.1133], ["Ga", 0.1667, 0.3333, 0.1133], ["Ga", 0.3333, 0.6667, 0.1133], ["Ga", 0.3333, 0.1667, 0.1133], ["Ga", 0.5, 0.5, 0.1133], ["Ga", 0.6667, 0.8333, 0.1133], ["Ga", 0.5, 0.0, 0.1133], ["Ga", 0.6667, 0.3333, 0.1133], ["Ga", 0.8333, 0.6667, 0.1133], ["Ga", 0.8333, 0.1667, 0.1133], ["N", 0.1667, 0.6667, 0.1272], ["N", 0.3333, 1.0, 0.1272], ["N", 0.1667, 0.1667, 0.1272], ["N", 0.3333, 0.5, 0.1272], ["N", 0.5, 0.8333, 0.1272], ["N", 0.5, 0.3333, 0.1272], ["N", 0.6667, 0.6667, 0.1272], ["N", 0.8333, 1.0, 0.1272], ["N", 0.6667, 0.1667, 0.1272], ["N", 0.8333, 0.5, 0.1272], ["N", 0.0, 0.8333, 0.1272], ["N", 1.0, 0.3333, 0.1272], ["Ga", 0.1667, 0.6667, 0.1699], ["Ga", 0.3333, 1.0, 0.1699], ["Ga", 0.1667, 0.1667, 0.1699], ["Ga", 0.3333, 0.5, 0.1699], ["Ga", 0.5, 0.8333, 0.1699], ["Ga", 0.5, 0.3333, 0.1699], ["Ga", 0.6667, 0.6667, 0.1699], ["Ga", 0.8333, 1.0, 0.1699], ["Ga", 0.6667, 0.1667, 0.1699], ["Ga", 0.8333, 0.5, 0.1699], ["Ga", 0.0, 0.8333, 0.1699], ["Ga", 1.0, 0.3333, 0.1699], ["N", 0.0, 0.5, 0.1838], ["N", 0.1667, 0.8333, 0.1838], ["N", 0.0, 0.0, 0.1838], ["N", 0.1667, 0.3333, 0.1838], ["N", 0.3333, 0.6667, 0.1838], ["N", 0.3333, 0.1667, 0.1838], ["N", 0.5, 0.5, 0.1838], ["N", 0.6667, 0.8333, 0.1838], ["N", 0.5, 0.0, 0.1838], ["N", 0.6667, 0.3333, 0.1838], ["N", 0.8333, 0.6667, 0.1838], ["N", 0.8333, 0.1667, 0.1838], ["Ga", 0.0, 0.5, 0.2265], ["Ga", 0.1667, 0.8333, 0.2265], ["Ga", 0.0, 0.0, 0.2265], ["Ga", 0.1667, 0.3333, 0.2265], ["Ga", 0.3333, 0.6667, 0.2265], ["Ga", 0.3333, 0.1667, 0.2265], ["Ga", 0.5, 0.5, 0.2265], ["Ga", 0.6667, 0.8333, 0.2265], ["Ga", 0.5, 0.0, 0.2265], ["Ga", 0.6667, 0.3333, 0.2265], ["Ga", 0.8333, 0.6667, 0.2265], ["Ga", 0.8333, 0.1667, 0.2265], ["N", 0.1667, 0.6667, 0.2405], ["N", 0.3333, 1.0, 0.2405], ["N", 0.1667, 0.1667, 0.2405], ["N", 0.3333, 0.5, 0.2405], ["N", 0.5, 0.8333, 0.2405], ["N", 0.5, 0.3333, 0.2405], ["N", 0.6667, 0.6667, 0.2405], ["N", 0.8333, 1.0, 0.2405], ["N", 0.6667, 0.1667, 0.2405], ["N", 0.8333, 0.5, 0.2405], ["N", 0.0, 0.8333, 0.2405], ["N", 1.0, 0.3333, 0.2405], ["H", 0.3333, 1.0, 0.2627], ["H", 0.1667, 0.1667, 0.2627], ["H", 0.3333, 0.5, 0.2627], ["H", 0.5, 0.8333, 0.2627], ["H", 0.6667, 0.6667, 0.2627], ["H", 0.6667, 0.1667, 0.2627], ["H", 0.8333, 0.5, 0.2627], ["H", 0.0, 0.8333, 0.2627], ["H", 1.0, 0.3333, 0.2627], ["O", 0.7391, 0.9997, 0.7932], ["Mg", 0.3877, 0.978, 0.7569], ["Mg", 0.1463, 0.7863, 0.723], ["Mg", 0.4399, 0.2415, 0.7908], ["Be", 0.8697, 0.7503, 0.7826], ["Be", 0.4815, 0.2358, 0.9494], ["Mg", 0.56, 0.4288, 0.7386], ["O", 0.4333, 0.3642, 0.877], ["Be", 0.5008, 0.5166, 0.8681], ["Mg", 0.0557, 0.0011, 0.8852], ["Mg", 0.6607, 0.2718, 0.7252], ["O", 0.6694, 0.8243, 0.9584], ["O", 0.7387, 0.5045, 0.9043], ["O", 0.8057, 0.0973, 0.8659], ["O", 0.8581, 0.6251, 0.8491], ["O", 0.5827, 0.0725, 0.7444], ["O", 0.032, 0.8319, 0.7935], ["O", 0.7581, 0.4953, 0.7254], ["O", 0.7636, 0.7582, 0.8091], ["Mg", 0.6979, 0.9974, 0.9404], ["O", 0.5059, 0.9909, 0.9557], ["O", 0.3341, 0.1748, 0.6525], ["Be", 0.7635, 0.1896, 0.8907], ["Be", 0.5215, 0.6175, 0.7148], ["O", 0.841, 0.0067, 0.6969], ["Mg", 0.0184, 0.6186, 0.8319], ["Be", 0.3602, 0.5185, 0.6641], ["Mg", 0.3566, 0.7237, 0.6953], ["O", 0.151, 0.1272, 0.9166], ["Be", 0.063, 0.1693, 0.8348], ["Mg", 0.9931, 0.8285, 0.6683], ["O", 0.1683, 0.1696, 0.7089], ["Mg", 0.5842, 0.3243, 0.8885], ["O", 0.1361, 0.3146, 0.9614], ["O", 0.7128, 0.8368, 0.6511], ["O", 0.5106, 0.5038, 0.9574], ["O", 0.7279, 0.2891, 0.867], ["O", 0.3752, 0.5351, 0.6989], ["O", 0.5152, 0.5286, 0.6518], ["Mg", 0.0985, 0.4849, 0.6746], ["O", 0.4842, 0.184, 0.9184], ["Mg", 0.9807, 0.997, 0.7289], ["O", 0.9945, 0.0043, 0.6512], ["Mg", 0.9457, 0.8357, 0.8337], ["O", 0.1806, 0.8347, 0.9573], ["O", 0.3179, 0.9559, 0.7099], ["O", 0.7263, 0.1655, 0.7006], ["O", 0.8399, 0.6664, 0.9612], ["O", 0.5685, 0.6389, 0.8913], ["O", 0.959, 0.4988, 0.6507], ["O", 0.881, 0.3126, 0.9108], ["Be", 0.2375, 0.9034, 0.8452], ["O", 0.8361, 0.8293, 0.7553], ["Mg", 0.2043, 0.3604, 0.7192], ["Be", 0.3667, 0.4634, 0.819], ["O", 0.0237, 0.1151, 0.7657], ["O", 0.8097, 0.5821, 0.7818], ["Mg", 0.6487, 0.7521, 0.7738], ["Be", 0.0585, 0.7752, 0.8907], ["O", 0.8353, 0.1774, 0.9603], ["O", 0.9979, 0.8276, 0.7099], ["O", 0.8601, 0.3717, 0.7588], ["Mg", 0.6949, 0.5536, 0.819], ["O", 0.5099, 0.025, 0.7993], ["O", 0.1624, 0.8521, 0.6509], ["Mg", 0.1578, 0.476, 0.9429], ["Be", 0.1209, 0.4623, 0.8265], ["O", 0.155, 0.1795, 0.86], ["O", 0.982, 0.4771, 0.9578], ["Be", 0.5429, 0.094, 0.9281], ["O", 0.0466, 0.4822, 0.856], ["O", 0.8335, 0.1322, 0.6496], ["O", 0.2919, 0.5518, 0.8226], ["Be", 0.9094, 0.4104, 0.7908], ["Be", 0.1531, 0.7989, 0.7922], ["O", 0.5483, 0.5926, 0.7458], ["O", 0.5094, 0.5589, 0.8346], ["O", 0.7946, 0.3096, 0.8128], ["Mg", 0.1456, 0.0402, 0.7889], ["O", 0.635, 0.324, 0.9616], ["Mg", 0.7847, 0.6851, 0.8846], ["Be", 0.6861, 0.3058, 0.8353], ["Be", 0.6717, 0.6772, 0.6629], ["Mg", 0.5178, 0.9473, 0.8745], ["Mg", 0.0099, 0.1431, 0.9411], ["O", 0.3223, 0.6484, 0.9583], ["O", 0.2993, 0.0694, 0.818], ["Mg", 0.8085, 0.692, 0.725], ["O", 0.4142, 0.7677, 0.8997], ["O", 0.5566, 0.8668, 0.7058], ["Be", 0.5143, 0.7352, 0.881], ["O", 0.9634, 0.8024, 0.9111], ["O", 0.3073, 0.1035, 0.7616], ["Mg", 0.6789, 0.5034, 0.9442], ["Be", 0.8491, 0.0002, 0.6613], ["Mg", 0.6839, 0.1832, 0.7796], ["O", 0.851, 0.8841, 0.8673], ["O", 0.6076, 0.3223, 0.7656], ["Mg", 0.182, 0.0195, 0.9454], ["Mg", 0.4485, 0.6041, 0.9315], ["O", 0.0544, 0.295, 0.8215], ["Mg", 0.1616, 0.1768, 0.6674], ["Be", 0.8227, 0.5032, 0.6559], ["O", 0.2103, 0.368, 0.6531], ["O", 0.8502, 0.9969, 0.9169], ["Mg", 0.262, 0.6351, 0.7832], ["O", 0.4932, 0.2874, 0.7076], ["Be", 0.4674, 0.6908, 0.8259], ["Mg", 0.3335, 0.9957, 0.6686], ["Be", 0.6132, 0.0205, 0.7167], ["Mg", 0.5048, 0.3452, 0.6682], ["Mg", 0.3443, 0.2307, 0.8438], ["Mg", 0.3418, 0.8145, 0.9394], ["O", 0.3214, 0.6381, 0.6538], ["O", 0.5646, 0.3274, 0.828], ["O", 0.2572, 0.4776, 0.9071], ["O", 0.0062, 0.9885, 0.964], ["Mg", 0.2492, 0.3005, 0.8961], ["O", 0.1104, 0.8766, 0.8643], ["Mg", 0.8907, 0.4725, 0.8875], ["Be", 0.8733, 0.1753, 0.6979], ["O", 0.0117, 0.3197, 0.7025], ["Be", 0.9001, 0.0352, 0.7878], ["O", 0.4901, 0.7631, 0.7938], ["O", 0.1905, 0.4519, 0.7552], ["Mg", 0.895, 0.2763, 0.8449], ["O", 0.3958, 0.9887, 0.8553], ["Be", 0.4157, 0.0303, 0.8232], ["O", 0.503, 0.0267, 0.6504], ["Mg", 0.7551, 0.9154, 0.8333], ["O", 0.976, 0.0296, 0.8175], ["Be", 0.6866, 0.8607, 0.6953], ["O", 0.1528, 0.6217, 0.7072], ["O", 0.632, 0.0656, 0.9068], ["O", 0.3436, 0.1631, 0.9647], ["O", 0.2251, 0.7848, 0.764], ["Be", 0.5733, 0.9271, 0.7957], ["O", 0.0837, 0.6564, 0.9019], ["O", 0.6815, 0.3568, 0.6512], ["Be", 0.7719, 0.4616, 0.7599], ["Mg", 0.209, 0.5952, 0.8837], ["O", 0.5498, 0.8104, 0.8506], ["O", 0.3171, 0.324, 0.804], ["Mg", 0.034, 0.4582, 0.7353], ["Mg", 0.6847, 0.1739, 0.6609], ["O", 0.0567, 0.5184, 0.8], ["Be", 0.8286, 0.9937, 0.8846], ["Mg", 0.314, 0.1306, 0.7208], ["Mg", 0.8502, 0.8413, 0.9424], ["O", 0.8132, 0.6461, 0.6522], ["Mg", 0.001, 0.6727, 0.9406], ["Be", 0.8805, 0.32, 0.944], ["O", 0.6664, 0.7036, 0.6967], ["Mg", 0.1441, 0.3044, 0.7831], ["O", 0.2024, 0.7811, 0.8227]]}, "definitions": "The barrier for holes is the channel's valence edge less the insulator's, and that for electrons is the insulator's conduction edge less the channel's. By our own rule, the glass's valence edge passes over one filled level for every 20 anions, which in oxides usually puts it 0.2 to 0.7 eV under the highest, and with nitrogen can put it further. Its conduction edge passes over up to as many empty levels that are spread over fewer than ten atoms.", "run_times": ["r²SCAN and HSE06 on the channel's crystal (4 atoms): 11 s on 16 vCPUs (Intel Xeon).", "melt, quench and vibrations of the glass with PET-MAD, 6 runs (140 atoms): 1,570 to 3,437 s each on 4 vCPUs (AMD EPYC, Intel Xeon).", "r²SCAN relaxation of the glass in the DFT code, 6 runs (140 atoms): 161 to 598 s each on 16 vCPUs (Intel Xeon).", "levels of the glass in the DFT code, once with HSE06 and twice with dielectric-dependent PBE0, 6 runs (140 atoms): 346 to 838 s each on 16 vCPUs (Intel Xeon).", "melt and quench of the insulator on the channel with PET-MAD, 10 runs (323 atoms): 619 to 3,010 s each on 16 vCPUs (AMD EPYC, Intel Xeon).", "r²SCAN relaxation of the stack in the DFT code, 10 runs (413 atoms): 394 to 1,127 s each on 16 vCPUs (Intel Xeon)."]}